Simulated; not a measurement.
{"formula": "MgSnSb2", "space_group": "I-42d", "property": "orbital make-up of the electronic states", "method": {"name": "r²SCAN+rVV10, with Löwdin's projections of the states", "program": "our DFT code", "known_error": "In our tests on 61 crystals, our DFT code and VASP agreed within 0.05 eV on a centre and 1 point on a share nine times in ten, but another choice of orbitals often changes a share by 10 to 60% of itself, and typically moves a centre by 0.1 eV, or by 0.3 for an early metal's d and 0.7 for a metal's p."}, "notes": ["Our DFT code projects the states on free atoms' orbitals, made orthogonal by Löwdin's method, and our own script averages over energy, so counts and shares are approximate.", "A shell's centre is the mean energy of the middle 80% of its filled states, over all its element's atoms, and its marks are the means around their 10% and 90% points. Its count includes its share of the bonds, so a formally empty shell has one too.", "Energies are from the valence-band top, and states are counted down to −17 eV. A shell may have gaps between its marks, so its centre is a mean and needn't be a level. Weight in a distant band can pull a mark far out, and the centre too.", "The shares of the highest filled and the lowest empty state are means over any states that are degenerate with them. Those within 0.3 eV can differ, since a flatter band nearby can outweigh that state.", "The rest of the states lies in shells that aren't named, such as most elements' outer s, or in no orbital, as between the atoms. Most metals' empty p shells aren't projected on, so their neighbours' counts and shares take in part of that weight.", "These states are calculated without spin–orbit coupling, which would split Sb 5p and Sn 5p.", "The remaining notes are on the crystal's structure and ground state.", "Without spin–orbit coupling, a narrow gap in r²SCAN+rVV10 of a compound of Sb, Te, Hg or Tl can be too wide as well as too narrow.", "With spin–orbit coupling a gap in r²SCAN+rVV10 is usually too narrow, so it needn't be nearer the real one than the gap without."], "structure": {"cell": {"a": 6.538, "c": 12.846}, "sites": [["Mg", "4a", 0, 0, 0], ["Sn", "4b", 0, 0, 0.5], ["Sb", "8d", 0.249, 0.25, 0.125]], "relaxed_in": "r²SCAN+rVV10", "starting_structure": "a calculated one, made by putting other elements into a structure from the Materials Project or the Crystallography Open Database and relaxing it with the learned potential PET-OMat"}, "values": {"filled_shells": {"Sn 5s": {"electrons_per_atom": 1.4, "centre_eV": -7.79, "lower_mark_eV": -10.6, "upper_mark_eV": -5.3}, "Sn 5p": {"electrons_per_atom": 2.4, "centre_eV": null, "lower_mark_eV": null, "upper_mark_eV": -1.4}, "Sb 5s": {"electrons_per_atom": 1.7, "centre_eV": -9.01, "lower_mark_eV": -10.4, "upper_mark_eV": -5.1}, "Sb 5p": {"electrons_per_atom": 4.0, "centre_eV": -2.06, "lower_mark_eV": -4.7, "upper_mark_eV": -0.7}}, "shares_within_0.3_eV_of_the_valence_band_top_percent": {"Sb 5p": 90, "Sn 5p": 6, "Sb 5s": 1, "the rest": 4}, "shares_within_0.3_eV_of_the_conduction_band_bottom_percent": {"Sb 5p": 51, "Sn 5s": 24, "Sb 5s": 7, "Sn 5p": 6, "the rest": 12}, "shares_of_the_highest_filled_state_percent": {"Sb 5p": 93, "Sn 5p": 4, "the rest": 3}, "shares_of_the_lowest_empty_state_percent": {"Sb 5p": 28, "Sb 5s": 26, "Sn 5s": 25, "the rest": 22}}, "ground_state": {"method": "r²SCAN+rVV10", "program": "our DFT code", "energy_above_hull_meV_per_atom": 23, "magnetic_order": "none"}, "notes_on_the_results": {"notes": ["Part of Sn 5p lies far down, among the s bands, which pull its lower mark down to −9.2 eV, and can pull its centre too, which comes out at −3.57 eV, so neither is given as a value."]}, "run_times": {"this_property": ["Our DFT code, r²SCAN+rVV10 single point with density of states (8 atoms, 5×5×5 k-mesh, 10×10×10 k-mesh for the density of states): 19 s on 16 vCPUs (AMD EPYC)."]}}